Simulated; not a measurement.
{"formula": "MgPd5As", "space_group": "P4/mmm", "property": "electric field gradients and quadrupole couplings", "method": {"name": "r²SCAN", "program": "dft", "known_error": "In our tests on 74 crystals, 83 quadrupole couplings of various elements lay typically 10% from the measured ones, and within 25% four times in five, though small ones can be far off."}, "notes": ["The gradients are for atoms at rest. Vzz is the tensor's principal value of largest size. A coupling is the size of eQVzz/h, for the isotope's tabulated quadrupole moment Q (Stone, IAEA, INDC(NDS)-0833, 2021). A site's number counts its element's sites in the structure's order."], "caution": "Some of these results are doubtful; see the notes after them.", "values": {"sites": {"Mg": {"Vzz_1e21_V_per_m2": -0.11, "asymmetry": 0.0, "isotope": "25Mg", "quadrupole_coupling_size_MHz": 0.533, "highest_NQR_line_MHz": 0.16}, "Pd1": {"Vzz_1e21_V_per_m2": null}, "Pd2": {"Vzz_1e21_V_per_m2": null}, "As": {"Vzz_1e21_V_per_m2": 0.98, "asymmetry": 0.0, "Vzz_axis": "along c", "isotope": "75As", "quadrupole_coupling_size_MHz": 7.37, "highest_NQR_line_MHz": 3.69}}}, "structure": {"cell": {"a": 3.972, "c": 6.982}, "sites": [["Mg", "1a", 0, 0, 0], ["Pd", "1c", 0.5, 0.5, 0], ["Pd", "4i", 0, 0.5, 0.285], ["As", "1d", 0.5, 0.5, 0.5]], "relaxed_in": "r²SCAN", "starting_structure": "a calculated one from the Alexandria database"}, "ground_state": {"method": "r²SCAN", "program": "dft", "energy_above_hull_meV_per_atom": 0, "magnetic_order": "none"}, "notes_on_the_results": {"notes": ["In 10²¹ V/m², Vzz comes out as −5.46 (asymmetry 0.00) at Pd1 and +1.65 (asymmetry 0.09) at Pd2. That isn't given as a value, since it's what is left of large parts that cancel, on which our codes have disagreed.", "At As, a coarser mesh of k-points changes the gradient by 16%.", "By Löwdin's projections, As's p orbital along the axis of Vzz holds 1.17 electrons, and the two across it 1.17 each on average. These counts move charge from anions to cations, so they compare only between sites with like neighbours, and to about 0.03 electron. In our tests an imbalance of under 0.2 electron followed the gradient poorly.", "At Mg, a coarser mesh of k-points may change the gradient by up to a quarter, or by 0.04 × 10²¹ V/m² where it is small."]}, "run_times": {"this_property": ["r²SCAN single point with electric field gradients (7 atoms, 3,584 k-points): 12 s on 16 vCPUs (AMD EPYC).", "r²SCAN single point with electric field gradients (7 atoms, 1,690 k-points): 21 s on 4 vCPUs (Intel Xeon).", "r²SCAN single point (7 atoms, 810 k-points): 16 s on 4 vCPUs (Intel Xeon).", "Together these used 5.7 vCPU-minutes."]}}